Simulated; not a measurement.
{"formula": "C13H14O4", "space_group": "P-1", "property": "refractive index and optical absorption", "method": {"name": "r²SCAN+rVV10 by independent particles, moved to HSE06's gap, without excitons, local fields, phonons or spin–orbit coupling", "program": "dft", "known_error": "In our tests on three crystals of molecules or rare-gas atoms the refractive index was 6 to 9% too high, partly because their relaxed cells are denser than the measured ones."}, "notes": ["Local fields, which are strong in a molecule or a molecular ion, would lower the index most along its bonds, and can halve the birefringence, though they hardly changed a carbonate's.", "The onsets rest on HSE06's gap, which is too narrow in such crystals, and leave out excitons, which lower a real edge and so take back much of that error, or reverse it. In our two tests, that gap lay 0.3 and 0.4 eV above the measured edge of absorption.", "Coordinates of k are in the reciprocal axes of the conventional cell.", "The remaining notes are on the crystal's structure and ground state.", "In a crystal of molecules, the gap in r²SCAN+rVV10 was typically 35 to 45% narrower than by G₀W₀ in our tests."], "values": {"refractive_index_at_long_wavelengths": 1.61, "electronic_permittivity": 2.6, "refractive_index_at_589_nm": 1.63, "refractive_index_at_589_nm_by_polarisation": {"at 24° from c": 1.56, "at 29° from b": 1.63, "at 31° from a": 1.69}, "birefringence_at_long_wavelengths": 0.128, "birefringence_at_589_nm": 0.139, "abbe_number": 49, "onset_of_direct_absorption_at_1_per_μm_eV": 5.94, "onset_above_band_gap_eV": 0.05, "onset_of_direct_absorption_at_10_per_μm_eV": 6.34, "direct_absorption_at_589_nm_per_μm": 0, "efficiency_of_an_ideal_solar_cell_0.5_μm_thick_by_direct_absorption_percent": 0.0}, "structure": {"cell": {"a": 7.075, "b": 7.94, "c": 10.933, "alpha": 87.85, "beta": 79.92, "gamma": 74.83}, "sites": [["C", "2i", 0.0038, 0.3317, 0.1515], ["C", "2i", 0.0262, 0.1767, 0.8396], ["C", "2i", 0.0574, 0.9507, 0.6719], ["C", "2i", 0.1005, 0.6476, 0.5867], ["C", "2i", 0.1547, 0.0167, 0.7669], ["C", "2i", 0.159, 0.3637, 0.1089], ["C", "2i", 0.183, 0.711, 0.7959], ["C", "2i", 0.1845, 0.7634, 0.6555], ["C", "2i", 0.3504, 0.568, 0.818], ["C", "2i", 0.3555, 0.0436, 0.7057], ["C", "2i", 0.3949, 0.7615, 0.5865], ["C", "2i", 0.4853, 0.4458, 0.8348], ["C", "2i", 0.4954, 0.871, 0.6534], ["H", "2i", 0.0104, 0.2874, 0.776], ["H", "2i", 0.0648, 0.0245, 0.586], ["H", "2i", 0.1024, 0.2057, 0.912], ["H", "2i", 0.0973, 0.0445, 0.29], ["H", "2i", 0.1205, 0.4105, 0.5463], ["H", "2i", 0.1695, 0.8682, 0.0211], ["H", "2i", 0.2948, 0.3938, 0.0688], ["H", "2i", 0.3295, 0.1407, 0.6327], ["H", "2i", 0.378, 0.8121, 0.4933], ["H", "2i", 0.3764, 0.106, 0.4099], ["H", "2i", 0.4217, 0.0978, 0.7731], ["H", "2i", 0.3925, 0.661, 0.1477], ["H", "2i", 0.4449, 0.2053, 0.2703], ["H", "2i", 0.4866, 0.6273, 0.5753], ["O", "2i", 0.0306, 0.2922, 0.4756], ["O", "2i", 0.1657, 0.8409, 0.1089], ["O", "2i", 0.1903, 0.8704, 0.8537], ["O", "2i", 0.1837, 0.4809, 0.5951]], "relaxed_in": "r²SCAN+rVV10", "starting_structure": "a measured one from the Crystallography Open Database"}, "ground_state": {"method": "r²SCAN+rVV10", "program": "dft", "energy_above_hull_meV_per_atom": 315, "magnetic_order": "none"}, "notes_on_the_results": {"notes": ["Every transition is moved up by 1.22 eV, which makes the least direct gap 5.93 eV, as in HSE06. The band gap in HSE06 is 5.89 eV, and without phonons nothing is absorbed between the two.", "The transition across r²SCAN+rVV10's least direct gap, at the zone-boundary point k = (0.5, 0.5, 0), is weak: its Kane energy 2|p|²/m is 0.10 eV, as a mean over polarisations. That is summed over the 2 transitions within about 0.03 eV of the lowest. The first transition at that point whose mean Kane energy is 1 eV or more lies 1.56 eV higher.", "Some polarisation reaches 1 per μm at 5.93 eV, and at 6.46 eV all of them do, a spread of 0.53 eV. The first polarisation lies at 47° from b and the last at 42° from c, 88° apart. In between, the strongest absorption falls back to 0.05 per μm, at 6.16 eV.", "Up to 13 eV, the mean ε₂, smoothed by 0.1 eV, has peaks of 2.7 at 7.6 eV and 2.5 at 8.4 eV."]}, "run_times": {"this_property": ["HSE06 single point with band energies (62 atoms, 12 k-points, bands at 7 k-points): 38 s on 16 vCPUs (Intel Xeon).", "r²SCAN+rVV10 single point with independent-particle optics (62 atoms, 32 k-points, 8-point k-mesh for the optics, 235 bands, k·p interpolation between the k-points): 57 s on 16 vCPUs (Intel Xeon).", "r²SCAN+rVV10 single point with independent-particle optics (62 atoms, 32 k-points, 1 k-point for the optics, 99 empty bands): 20 s on 16 vCPUs (AMD EPYC).", "Together these used 31 vCPU-minutes."]}}